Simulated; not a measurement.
{"formula": "Ba5Sr5In2", "space_group": "C2/m", "property": "relaxed structure and formation energy", "method": {"name": "r²SCAN", "program": "dft", "known_error": "On alloys and other crystals with few anions or none in our tests, it missed measured formation enthalpies by 0.05 eV per atom and volumes by 1.5% on average. Its competing phases and elements may have used any of our builds. Put on one zero, their energies agreed within 0.13 meV per atom in nine of ten, but about one magnetic run in fifty ended in another state."}, "notes": ["A learned potential took the relaxation's first steps, and DFT finished it. No distortion of lower symmetry was looked for, except any that an order of spins or orbitals brings, so the crystal may be unstable against one.", "The hull is built from a list of measured and predicted phases of these elements, in the same method. Most of those were relaxed by a learned potential and then loosely by DFT, which in a few left the potential's cell as it was.", "The states at the Fermi level are averaged over about 0.1 eV.", "A label such as Ba1 counts that element's sites, in the structure's order.", "The formation energy is relative to bcc Ba, fcc Sr (ferromagnetic in r²SCAN, unlike the real metal; the moments lower that metal by about 8 meV per Sr atom) and tetragonal In.", "Our list of phases has no other structure of this formula, so none was compared."], "caution": "Some of these results are doubtful; see the notes after them.", "values": {"formation_energy_eV_per_atom": -0.166, "energy_above_hull_meV_per_atom": 72, "cohesive_energy_eV_per_atom": 2.16, "band_gap_eV": 0.0, "states_at_fermi_level_per_eV_per_atom": 0.9, "unenhanced_sommerfeld_coefficient_mJ_per_K2_per_mol_of_atoms": 2.12, "density_g_per_cm3": 3.67, "volume_Å3_per_atom": 51.13, "magnetic_order": "ferrimagnetic", "kind_of_order_is_decided_in_this_method": true, "net_moment_μB_per_formula_unit": 0.59, "dimensions_of_bonding": 3, "is_polar": false, "nearest_neighbours_Å": {"Sr–In": 3.5, "Ba–In": 3.69, "Ba–Sr": 3.76, "Ba–Ba": 4.0}, "neighbours": {"Ba1": "6 Sr (4 at 3.76 and 2 at 3.95 Å), 4 In at 4.00 Å and 2 Ba at 4.00 Å", "Ba2": "3 In (2 at 3.69 and 1 at 4.00 Å), 7 Sr (3 at 3.91 to 3.95 and 4 at 4.49 to 4.58 Å) and 3 Ba (1 at 4.00, 1 at 4.39 and 1 at 4.85 Å)", "Ba3": "4 Ba (2 at 4.34, 1 at 4.39 and 1 at 4.85 Å) and 7 Sr at 4.35 to 4.60 Å", "Sr1": "8 Ba (4 at 4.36 and 4 at 4.49 Å) and 4 Sr (2 at 4.48 and 2 at 4.57 Å) [cuboctahedron]", "Sr2": "3 In (2 at 3.61 and 1 at 3.82 Å), 6 Ba (1 at 3.91, 3 at 3.95 and 2 at 4.60 Å) and 3 Sr (1 at 4.57 and 2 at 4.58 Å)", "Sr3": "2 In at 3.50 and 3.55 Å, 7 Ba (2 at 3.76 and 5 at 4.35 to 4.58 Å) and 4 Sr (1 at 4.48, 2 at 4.58 and 1 at 4.60 Å)", "In": "5 Sr at 3.50 to 3.82 Å and 5 Ba (2 at 3.69 and 3 at 4.00 Å)"}, "lowest_mixture_of_other_formulas": [{"formula": "Sr28In11", "space_group": "Imm2", "share_of_atoms": 0.504, "formation_energy_eV_per_atom": -0.388, "structure_is_from": "the Materials Project"}, {"formula": "Ba13Sr2", "space_group": "P-1", "share_of_atoms": 0.409, "formation_energy_eV_per_atom": -0.022, "structure_is_from": "Alexandria"}, {"formula": "Ba28In11", "space_group": "Imm2", "share_of_atoms": 0.086, "formation_energy_eV_per_atom": -0.395, "structure_is_by_analogy": true}], "energy_above_that_mixture_meV_per_atom": 72}, "structure": {"cell": {"a": 19.034, "b": 5.951, "c": 12.556, "beta": 120.37}, "sites": [["Ba", "2a", 0, 0, 0], ["Ba", "4i", 0.1166, 0, 0.8093], ["Ba", "4i", 0.1694, 0, 0.5071], ["Sr", "2d", 0, 0.5, 0.5], ["Sr", "4i", 0.2403, 0, 0.17], ["Sr", "4i", 0.4267, 0, 0.7877], ["In", "4i", 0.3603, 0, 1.0019]], "relaxed_in": "r²SCAN", "before_relaxation": {"source": "a calculated one from the Alexandria database", "space_group": "C2/m", "cell": {"a": 18.978, "b": 6.022, "c": 12.286, "beta": 121.11}, "sites": [["Ba", "2a", 0, 0, 0], ["Ba", "4i", 0.1168, 0, 0.8114], ["Ba", "4i", 0.1677, 0, 0.5039], ["Sr", "2d", 0, 0.5, 0.5], ["Sr", "4i", 0.2418, 0, 0.1891], ["Sr", "4i", 0.4278, 0, 0.7821], ["In", "4i", 0.3539, 0, 0.993]]}}, "notes_on_the_results": {"notes": ["DFT often gives a metal weak moments that the real one lacks, so this one's may not be real."]}, "run_times": {"relaxation_and_ground_state": ["The learned potential PET-MAD, first guess at the structure, which DFT may not use (12 atoms): 12 s on 4 vCPUs (AMD EPYC).", "r²SCAN single point, 2 runs (12 atoms): 19 s (60 k-points, light settings) and 73 s (24 k-points, spin-polarised) on 4 vCPUs (AMD EPYC).", "r²SCAN single point, 2 runs (12 atoms, 60 k-points, spin-polarised, light settings): 19 to 42 s each on 16 vCPUs (AMD EPYC).", "r²SCAN relaxation, 4 runs (12 atoms): from 17 s (144 k-points, 2 steps) to 3.6 min (72 k-points, spin-polarised, 8 steps) on 16 vCPUs (AMD EPYC), summing to 6.4 min.", "r²SCAN single point with band energies (12 atoms, 144 k-points, bands at 132 k-points, spin-polarised): 97 s on 16 vCPUs (AMD EPYC).", "Together these used 2.5 vCPU-hours."]}}